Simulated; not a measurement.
{"material": "amorphous SiO₂/largely crystalline HfO₂ with an oxide layer of 75% Sr and 25% Ge", "family": "dipole layers between amorphous silica and largely crystalline hafnia", "design": {"dopant": "Ge", "codopant": "Sr", "share": 75}, "added_cations_1e14_per_cm2": {"Ge": 1.81, "Sr": 5.44}, "method": "Learned potentials made this structure. NEP89 quenched the two films, and PET-MAD relaxed them, and then, with every mass set to 25 u, melted the middle of the stack at 5000 K, held it at 3200 K for 4.5 ps, cooled it to 1400 K in 9 ps and then to 100 K, and relaxed it. r²SCAN at 500 eV (PAW, Γ point, dipole correction) then relaxed it for up to 12 steps, towards 0.12 eV/Å. Atoms tagged 0 stayed where the potentials put them, and those tagged 2 moved as one body. The undoped stacks' and crystalline oxides' values were calculated beforehand in the DFT code, with the same PAW files. A threshold shift is the vacuum step of a blank, which is the same stack with a layer of HfO₂, less this stack's.", "check_against_measurements": "This method missed its check: for six elements, differences between mean shifts were 0.32 V off, where 0.25 was allowed and predicting no change gives 0.44. That supports a large change's direction, and not its size. The other quantities are unchecked. No measured shift was compared for Ge. Measured with Sr alone, in other stacks: the most negative of five caps of unknown dose (Kirsch et al., Applied Physics Letters, 2008), whose shifts were 0.25 to 0.6 V in size (Sivasubramani et al., VLSI Symposium 2007).", "limits": "There is no silicon channel, gate metal or fixed charge, and the layer was put at the interface by hand. The potentials have no explicit long-range electrostatics. PET-MAD's energies favour large dipoles more than r²SCAN's do, so it probably exaggerates differences between layers. The slab's free faces can set its gap. The melt's height is fixed by an assumed volume for each oxide, which the added thickness mostly repeats.", "note": "This is one small glass. Its step scatters from glass to glass by 0.6 to 1.2 V, depending on the layer, so only the mean of many is a prediction. A state's shares are as the DFT code divides it among the atoms, and another division would give other shares.", "zero_of_the_shifts": "The blank only adds HfO₂ to HfO₂, which should shift nothing, yet its vacuum step lies 0.26 ± 0.05 V from that of the stack with no layer, for an unknown cause. So the zero of these shifts is unsure by about that much, and those from the blank were mostly more negative than the measured ones.", "threshold_shift_of_all_cells_V": {"mean": -0.923, "standard_error": 0.083, "cells": 128, "mean_from_the_stack_with_no_layer": -0.659}, "r2SCAN": {"vacuum_step_hafnia_less_silica_eV": -0.059, "slab_gap_eV": 3.596, "highest_filled_state_shares": {"Si": 0.0, "O": 0.96, "Hf": 0.04, "Sr": 0.0, "Ge": 0.0}, "lowest_empty_state_shares": {"Si": 0.09, "O": 0.62, "Hf": 0.13, "Sr": 0.06, "Ge": 0.1}, "threshold_shift_V": -2.343, "largest_force_left_eV_per_angstrom": 0.056, "dopants": {"Ge": {"effective_coordination_number": 4.23, "oxygen_bond_angstrom": 1.785, "share_of_its_oxygens_on_Si": 0.67, "share_of_its_oxygens_on_Hf": 0.56}, "Sr": {"effective_coordination_number": 5.17, "oxygen_bond_angstrom": 2.561, "share_of_its_oxygens_on_Si": 0.81, "share_of_its_oxygens_on_Hf": 0.33}}, "Si_O_Si_bridges": 36, "oxygens_on_one_Si": 24, "O_O_bonds": 0}, "structure_from_the_learned_potentials": {"cell_angstrom": [10.5, 10.5, 29.0], "elements": "Si O O O O O Si Si Si O O Si O O O O Si O Si O O Si Si O O O Si O O Si O O Si Si O Si O Si O O Si Si Si O O O O O Si O O O O O O O O O Si O O O Si O Si O Si O O O Si O Hf Hf Hf O O O O O O O O O O O O Hf Hf Hf O O Hf Hf Hf O Hf Hf O Hf Hf O O O O O Hf O O O Hf Hf O Hf O O O Hf O Hf O O O O O O O O Hf O O O O O O Hf Hf Hf O Hf O O O O Sr Sr Sr Sr Sr O O Sr Ge O O Ge O O O O O O", "tags": "111000101110100101011000000101000111100011001001010100101011011010010101222211222112211111121122212121211122111121112212211112222212212122211122111111111111111111", "positions_angstrom": [[7.978, 5.363, 11.262], [8.877, 5.417, 9.822], [7.909, 9.464, 10.864], [1.648, 9.165, 5.538], [3.771, 7.743, 5.16], [7.476, 1.032, 5.801], [2.709, 1.561, 13.296], [8.667, 5.42, 8.214], [2.828, 5.953, 19.083], [2.853, 0.898, 11.766], [5.059, 4.03, 14.67], [5.131, 8.196, 5.947], [5.51, 0.425, 12.323], [7.151, 5.95, 8.094], [3.136, 3.356, 7.103], [6.605, 4.541, 11.376], [9.757, 3.975, 6.192], [8.012, 4.97, 14.89], [4.71, 3.02, 7.075], [3.144, 3.134, 13.104], [1.968, 4.25, 9.331], [0.182, 9.459, 6.154], [2.316, 7.725, 5.856], [6.136, 0.165, 7.823], [9.752, 8.157, 5.817], [8.655, 4.036, 7.38], [6.038, 0.501, 6.264], [1.562, 7.902, 11.379], [9.465, 2.635, 5.386], [3.51, 3.767, 14.624], [4.958, 1.707, 6.137], [1.26, 6.576, 5.437], [10.224, 6.617, 6.002], [3.134, 7.638, 11.383], [3.744, 0.645, 14.157], [5.841, 1.22, 9.051], [9.112, 4.788, 12.217], [5.891, 5.716, 7.105], [1.317, 1.88, 8.405], [0.708, 3.971, 6.909], [8.404, 0.536, 10.721], [9.104, 4.389, 15.876], [0.189, 0.71, 8.564], [9.818, 6.382, 7.573], [8.768, 1.131, 12.129], [0.458, 9.828, 7.73], [9.933, 0.17, 5.438], [4.632, 0.548, 9.886], [9.016, 1.282, 6.154], [2.803, 2.667, 15.637], [6.062, 6.858, 5.931], [9.979, 0.426, 10.004], [9.345, 1.273, 7.775], [4.539, 5.926, 7.997], [3.64, 7.33, 9.831], [2.402, 7.455, 7.466], [0.437, 6.542, 13.796], [9.585, 5.311, 5.264], [4.238, 0.089, 11.372], [1.186, 1.452, 13.779], [4.741, 8.423, 7.518], [6.901, 8.878, 13.386], [10.215, 8.006, 14.091], [5.104, 2.772, 8.62], [7.842, 8.449, 12.134], [5.697, 9.625, 5.441], [1.774, 3.389, 7.974], [2.68, 5.158, 14.831], [5.662, 4.224, 6.506], [2.116, 0.183, 16.218], [3.788, 7.325, 8.273], [7.238, 1.35, 9.874], [4.441, 4.446, 23.4], [7.941, 9.699, 23.418], [6.191, 1.782, 22.303], [7.941, 0.667, 22.026], [0.99, 9.99, 18.418], [9.789, 1.904, 20.153], [6.193, 8.404, 23.788], [4.442, 3.193, 21.815], [7.945, 8.448, 21.833], [8.683, 4.381, 17.44], [4.417, 9.586, 17.146], [6.189, 5.594, 23.833], [6.188, 0.348, 23.839], [8.115, 1.844, 18.141], [6.261, 2.072, 20.219], [0.728, 9.154, 16.491], [4.067, 7.931, 16.29], [5.867, 6.18, 18.471], [7.952, 6.809, 18.278], [4.441, 0.666, 22.018], [9.79, 5.864, 18.362], [0.883, 3.178, 19.634], [4.441, 9.7, 23.415], [0.941, 0.667, 22.019], [0.941, 4.448, 23.406], [7.947, 3.177, 19.489], [4.444, 8.446, 21.832], [4.6, 2.974, 19.568], [7.94, 4.446, 23.404], [9.747, 3.017, 15.268], [2.691, 0.35, 23.836], [5.959, 0.398, 15.257], [6.206, 7.324, 20.055], [3.736, 6.687, 17.924], [2.693, 7.036, 22.312], [9.688, 3.154, 23.779], [4.018, 4.954, 19.525], [9.634, 9.668, 20.121], [4.076, 0.895, 16.319], [0.771, 8.54, 19.736], [9.694, 8.407, 23.789], [8.044, 8.316, 19.724], [9.662, 4.421, 19.763], [0.796, 9.174, 14.29], [7.942, 5.922, 22.02], [9.69, 1.785, 22.307], [2.405, 7.156, 20.096], [9.693, 7.037, 22.314], [2.693, 5.595, 23.833], [2.685, 2.336, 20.095], [7.966, 9.674, 18.315], [9.73, 7.12, 20.156], [4.476, 2.074, 17.814], [2.692, 3.155, 23.771], [0.937, 3.194, 21.822], [9.692, 0.35, 23.84], [2.691, 1.783, 22.302], [7.941, 3.194, 21.818], [5.833, 7.0, 16.528], [9.691, 5.595, 23.834], [0.943, 5.919, 22.019], [0.355, 7.616, 17.939], [0.942, 8.445, 21.832], [9.548, 0.555, 18.548], [0.941, 9.701, 23.414], [6.192, 7.037, 22.312], [6.19, 3.152, 23.772], [0.774, 1.77, 15.885], [6.354, 4.326, 18.926], [1.486, 5.067, 18.75], [4.443, 5.919, 22.015], [2.691, 8.407, 23.786], [7.428, 9.094, 16.163], [0.599, 10.161, 12.119], [5.99, 6.114, 13.959], [4.307, 4.638, 10.489], [7.817, 2.968, 13.368], [9.516, 8.012, 15.542], [7.488, 6.936, 11.651], [0.691, 5.557, 11.242], [5.389, 9.998, 13.858], [4.608, 8.505, 14.432], [0.032, 5.346, 16.255], [1.292, 6.068, 15.257], [3.65, 6.324, 12.142], [9.361, 8.354, 12.745], [3.961, 9.036, 11.652], [2.048, 7.503, 15.938], [0.58, 2.263, 17.857], [9.933, 0.245, 16.407]]}, "structure_after_r2SCAN": {"cell_angstrom": [10.5, 10.5, 29.0], "elements": "Si O O O O O Si Si Si O O Si O O O O Si O Si O O Si Si O O O Si O O Si O O Si Si O Si O Si O O Si Si Si O O O O O Si O O O O O O O O O Si O O O Si O Si O Si O O O Si O Hf Hf Hf O O O O O O O O O O O O Hf Hf Hf O O Hf Hf Hf O Hf Hf O Hf Hf O O O O O Hf O O O Hf Hf O Hf O O O Hf O Hf O O O O O O O O Hf O O O O O O Hf Hf Hf O Hf O O O O Sr Sr Sr Sr Sr O O Sr Ge O O Ge O O O O O O", "tags": "111000101110100101011000000101000111100011001001010100101011011010010101222211222112211111121122212121211122111121112212211112222212212122211122111111111111111111", "positions_angstrom": [[8.054, 5.381, 11.288], [8.891, 5.43, 9.816], [8.1, 9.492, 10.969], [1.648, 9.165, 5.538], [3.771, 7.743, 5.16], [7.476, 1.032, 5.801], [3.079, 1.677, 13.396], [8.667, 5.42, 8.214], [3.284, 6.051, 19.167], [3.129, 1.008, 11.873], [5.553, 4.057, 14.712], [5.131, 8.196, 5.947], [5.74, 0.268, 12.303], [7.151, 5.95, 8.094], [3.136, 3.356, 7.103], [6.63, 4.67, 11.392], [9.757, 3.975, 6.192], [8.538, 5.125, 14.944], [4.71, 3.02, 7.075], [3.568, 3.242, 13.184], [1.975, 4.253, 9.324], [0.182, 9.459, 6.154], [2.316, 7.725, 5.856], [6.136, 0.165, 7.823], [9.752, 8.157, 5.817], [8.655, 4.036, 7.38], [6.038, 0.501, 6.264], [1.471, 8.186, 11.188], [9.465, 2.635, 5.386], [3.98, 3.877, 14.692], [4.958, 1.707, 6.137], [1.26, 6.576, 5.437], [10.224, 6.617, 6.002], [2.997, 7.749, 11.287], [4.146, 0.789, 14.24], [5.874, 1.21, 9.069], [9.191, 4.75, 12.204], [5.891, 5.716, 7.105], [1.317, 1.88, 8.405], [0.708, 3.971, 6.909], [8.477, 0.586, 10.775], [9.63, 4.529, 15.926], [0.189, 0.71, 8.564], [9.818, 6.382, 7.573], [8.848, 1.234, 12.164], [0.458, 9.828, 7.73], [9.933, 0.17, 5.438], [4.722, 0.489, 9.937], [9.016, 1.282, 6.154], [3.233, 2.829, 15.72], [6.062, 6.858, 5.931], [10.026, 0.493, 10.028], [9.345, 1.273, 7.775], [4.539, 5.926, 7.997], [3.692, 7.514, 9.81], [2.402, 7.455, 7.466], [0.855, 6.665, 13.83], [9.585, 5.311, 5.264], [4.386, 0.03, 11.446], [1.558, 1.622, 13.886], [4.741, 8.423, 7.518], [7.249, 8.932, 13.528], [10.604, 8.114, 14.14], [5.104, 2.772, 8.62], [8.136, 8.486, 12.242], [5.697, 9.625, 5.441], [1.774, 3.389, 7.974], [3.267, 5.348, 14.883], [5.662, 4.224, 6.506], [2.541, 0.304, 16.284], [3.788, 7.325, 8.273], [7.28, 1.327, 9.891], [4.897, 4.541, 23.496], [8.397, 9.794, 23.514], [6.647, 1.877, 22.399], [8.397, 0.762, 22.122], [1.439, 10.091, 18.484], [10.247, 2.006, 20.25], [6.649, 8.499, 23.883], [4.898, 3.288, 21.911], [8.401, 8.543, 21.928], [9.172, 4.556, 17.467], [4.862, 9.708, 17.225], [6.645, 5.688, 23.928], [6.644, 0.443, 23.935], [8.595, 1.985, 18.233], [6.704, 2.168, 20.302], [1.155, 9.263, 16.559], [4.501, 8.041, 16.402], [6.343, 6.28, 18.574], [8.395, 6.93, 18.376], [4.897, 0.761, 22.114], [10.249, 5.977, 18.444], [1.329, 3.294, 19.746], [4.896, 9.795, 23.511], [1.397, 0.762, 22.114], [1.397, 4.543, 23.501], [8.387, 3.268, 19.627], [4.899, 8.541, 21.927], [5.039, 3.075, 19.668], [8.396, 4.541, 23.499], [10.159, 3.104, 15.348], [3.147, 0.445, 23.932], [6.369, 0.494, 15.279], [6.658, 7.409, 20.155], [4.173, 6.772, 17.99], [3.149, 7.131, 22.408], [10.144, 3.249, 23.874], [4.479, 5.058, 19.616], [10.097, 9.772, 20.212], [4.502, 1.006, 16.405], [1.228, 8.648, 19.826], [10.15, 8.502, 23.884], [8.493, 8.428, 19.825], [10.104, 4.53, 19.836], [1.153, 9.316, 14.299], [8.398, 6.017, 22.116], [10.146, 1.88, 22.403], [2.862, 7.253, 20.177], [10.148, 7.132, 22.409], [3.149, 5.69, 23.929], [3.135, 2.44, 20.186], [8.413, 9.791, 18.416], [10.187, 7.231, 20.235], [4.899, 2.193, 17.891], [3.148, 3.25, 23.866], [1.392, 3.289, 21.917], [10.148, 0.444, 23.936], [3.147, 1.878, 22.397], [8.396, 3.289, 21.914], [6.284, 7.127, 16.608], [10.147, 5.69, 23.929], [1.399, 6.014, 22.115], [0.812, 7.727, 18.011], [1.397, 8.54, 21.927], [9.995, 0.665, 18.647], [1.397, 9.796, 23.51], [6.648, 7.132, 22.407], [6.646, 3.247, 23.868], [1.196, 1.897, 16.008], [6.829, 4.43, 19.01], [1.94, 5.167, 18.847], [4.898, 6.014, 22.11], [3.147, 8.502, 23.881], [7.886, 9.25, 16.256], [0.751, 10.424, 12.199], [6.554, 6.218, 14.25], [4.286, 4.554, 10.682], [8.066, 3.031, 13.595], [9.95, 8.107, 15.616], [7.747, 6.981, 11.77], [0.744, 5.695, 11.216], [5.736, 10.048, 13.932], [4.936, 8.578, 14.513], [0.585, 5.424, 16.259], [1.803, 6.198, 15.243], [3.195, 6.295, 11.939], [9.659, 8.417, 12.84], [3.932, 9.026, 11.76], [2.488, 7.645, 15.965], [1.041, 2.384, 17.958], [10.363, 0.359, 16.49]]}, "run_times": ["melt and quench of 2 cells with the learned potential PET-MAD, 64 runs (162 atoms): 2,434 to 6,188 s each on 4 vCPUs (AMD EPYC, Intel Xeon).", "r²SCAN relaxation, 128 runs (162 atoms): 106 to 1,242 s each on 16 vCPUs (AMD EPYC, Intel Xeon).", "HSE06 single point, 4 runs (162 atoms): 413 to 866 s each on 16 vCPUs (AMD EPYC, Intel Xeon)."]}